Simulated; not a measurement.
{"formula": "Pb4ZrTi3O12", "space_group": "I4mm", "property": "Seebeck coefficient against doping and temperature", "of": {"carriers": "holes"}, "method": {"name": "Boltzmann equation at a constant relaxation time, on HSE06's bands with spin–orbit coupling, as our own script fitted them to its levels and r²SCAN's", "program": "The DFT code and BoltzTraP2 26.3.1"}, "notes": ["BoltzTraP2 interpolated the bands from 108 k-points that symmetry leaves distinct, and misses further points near the edges by about 2 meV.", "Each mass is that of one parabolic band with as many holes and the same conductivity or Seebeck coefficient.", "The values without an axis are for grains of all orientations side by side.", "While one sign of carrier conducts, the coefficient depends on how the relaxation time changes with energy, and not on its length. The second set of values has scattering in proportion to the density of states, which in doped crystals missed measurements by more, nearly always falling short, and sometimes had the wrong sign.", "The highest power factor is sought among the dopings of 10¹⁷ to 10²¹ per cm³ that give the coefficient the carriers' own sign, and leave the Fermi level within 0.5 eV of the gap.", "Doping only moves the Fermi level in the static crystal's bands, which is crude at 10²¹ per cm³. Phonon drag and polarons are left out, and whether the crystal can be so doped or so heated isn't calculated.", "The remaining notes are on the crystal's structure and ground state.", "The gap in r²SCAN is typically 20 to 30% too narrow, by our tests."], "caution": "Some of these results are doubtful; see the notes after them.", "values": {"net_doping_per_cm3": [1e+18, 1e+19, 1e+20, 1e+21], "seebeck_coefficient_microvolt_per_K": {"300 K": [491, 294, 119, 30], "600 K": [579, 382, 193, 60], "900 K": [633, 435, 242, 88]}, "seebeck_coefficient_with_scattering_by_density_of_states_microvolt_per_K": {"300 K": [445, 250, 83, 11], "600 K": [528, 331, 146, 23], "900 K": [578, 380, 189, 38]}, "seebeck_coefficient_by_axis_microvolt_per_K": {"a": {"300 K": [492, 295, 119, 30], "600 K": [579, 382, 193, 59], "900 K": [632, 434, 242, 86]}, "c": {"300 K": [486, 290, 118, 31], "600 K": [578, 381, 193, 63], "900 K": [635, 437, 245, 97]}}, "conductivity_over_relaxation_time_1e18_per_ohm_m_s": {"300 K": [0.049, 0.49, 4.8, 39], "600 K": [0.047, 0.47, 4.6, 38], "900 K": [0.045, 0.45, 4.4, 37]}, "conductivity_over_relaxation_time_by_axis_1e18_per_ohm_m_s": {"a": {"300 K": [0.06, 0.6, 6.0, 49], "600 K": [0.058, 0.58, 5.7, 47], "900 K": [0.055, 0.55, 5.4, 45]}, "c": {"300 K": [0.026, 0.26, 2.5, 21], "600 K": [0.025, 0.25, 2.4, 20], "900 K": [0.023, 0.23, 2.3, 20]}}, "fermi_level_below_the_valence_band_top_eV": {"300 K": [-0.08, -0.02, 0.07, 0.33], "600 K": [-0.22, -0.1, 0.04, 0.33], "900 K": [-0.38, -0.2, -0.01, 0.31]}, "conductivity_mass_in_electron_masses": {"300 K": [0.58, 0.58, 0.58, 0.72], "600 K": [0.6, 0.6, 0.61, 0.74], "900 K": [0.63, 0.63, 0.64, 0.77]}, "seebeck_mass_in_electron_masses": {"300 K": [0.98, 0.97, 0.96, 1.0], "600 K": [0.97, 0.97, 0.97, 1.0], "900 K": [0.98, 0.98, 0.99, 1.0]}, "highest_power_factor_over_relaxation_time_1e10_W_per_m_K2_s": {"300 K": 6.9, "600 K": 19, "900 K": 32}, "doping_at_that_power_factor_per_cm3": {"300 K": 8e+19, "600 K": 2e+20, "900 K": 4e+20}, "seebeck_coefficient_at_that_power_factor_microvolt_per_K": {"300 K": 136, "600 K": 138, "900 K": 143}, "gap_of_these_bands_eV": 3.25}, "structure": {"cell": {"a": 7.869, "c": 8.669}, "sites": [["Pb", "8c", 0.241, 0.241, 0], ["Zr", "2a", 0, 0, 0.2853], ["Ti", "2a", 0, 0, 0.7703], ["Ti", "4b", 0, 0.5, 0.2744], ["O", "2a", 0, 0, 0.0594], ["O", "2a", 0, 0, 0.5675], ["O", "4b", 0, 0.5, 0.0734], ["O", "8d", 0.2482, 0, 0.8185], ["O", "8d", 0.2601, 0, 0.3261]], "relaxed_in": "r²SCAN", "starting_structure": "an ordered model of a disordered alloy, made by putting other elements into a structure from the Materials Project or the Crystallography Open Database and relaxing it with the learned potential PET-OMat"}, "ground_state": {"method": "r²SCAN", "program": "dft", "energy_above_hull_meV_per_atom": 17, "magnetic_order": "none"}, "notes_on_the_results": {"notes": ["The bands are r²SCAN's, corrected by a fit to HSE06's own levels at 47 k-points. Near the edges the fit misses a point that is left out of it by about 12 meV, on average.", "The bands have a gap of 3.25 eV, against a gap of 2.40 eV in r²SCAN with spin–orbit coupling.", "Within 0.3 eV of their top, the valence bands have maxima at the zone-boundary point k = (0, 0, 1) (one valley, shared by 2 bands). Here k is in the reciprocal axes of the conventional cell. Valleys with a barrier of under 15 meV between them count as one."], "on_the_method": {"known_error": "In our only tests with gaps over 1 eV in r²SCAN, on three oxides and TiCoSb, whose gaps reach 2.2 eV, it fell short of all 14 measured coefficients, typically by a third."}}, "run_times": {"this_property": ["r²SCAN+SOC single point with band energies, 5 runs (20 atoms, 32 k-points): from 17 s (bands at 5 k-points) to 71 s (bands at 80 k-points) on 16 vCPUs (AMD EPYC), summing to 2.6 min.", "Gaussian-process model of a hybrid's correction to the bands, 4 runs: 2 to 3 s each on 4 vCPUs (AMD EPYC), summing to 9 s.", "HSE06+SOC single point with band energies, 4 runs (20 atoms, 16 k-points, light settings): from 2.1 min (bands at 9 k-points) to 3.7 min (bands at 12 k-points) on 32 vCPUs (AMD EPYC), summing to 11 min.", "BoltzTraP2, band interpolation and Boltzmann transport (20 atoms, 26 bands, 108 irreducible k-points): 10 s on 4 vCPUs (AMD EPYC).", "BoltzTraP2, band interpolation and search for valleys (20 atoms, 26 bands, 108 irreducible k-points): 3 s on 4 vCPUs (AMD EPYC).", "Together these used 6.9 vCPU-hours."]}}